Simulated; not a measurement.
{"formula": "C24H26Cl2CoN4O16", "space_group": "P-1", "property": "relaxed structure and formation energy", "method": {"name": "r²SCAN+rVV10", "program": "dft", "known_error": "On molecular and organic crystals with hydrogen in our tests, none with a Hubbard U, it put 14 formation energies 0.1 eV per atom below their measured enthalpies, and made volumes 5% too small, on average. Its competing phases and elements may have used any of our builds. Put on one zero, their energies agreed within 0.13 meV per atom in nine of ten, but about one magnetic run in fifty ended in another state."}, "notes": ["DFT took every step of the relaxation. No distortion of lower symmetry was looked for, except any that an order of spins or orbitals brings, so the crystal may be unstable against one.", "The hull is built from a list of measured and predicted phases of these elements, in the same method. Most of those were relaxed by a learned potential and then loosely by DFT, which in a few left the potential's cell as it was.", "In our tests the cohesive energies of 22 transition metals missed by 0.4 eV per atom on average, and a compound carries its elements' errors in proportion.", "The formation energy leaves out zero-point energy, which matters with so much hydrogen.", "An organic compound can lie far above the hull and still keep, since its bonds change only over high barriers.", "The groups are judged by their atoms' distances, and leave out bonds to metals.", "A label such as N1 counts that element's sites, in the structure's order.", "Our list of phases has no other structure of this formula, so none was compared.", "Without a U, the gap in r²SCAN+rVV10 of a compound with moments on an open d shell can be several times too narrow.", "r²SCAN+rVV10 can choose the wrong magnetic order, or give one to a crystal that really has none."], "caution": "Some of these results are doubtful; see the notes after them.", "values": {"formation_energy_eV_per_atom": -0.231, "energy_above_hull_meV_per_atom": 508, "cohesive_energy_eV_per_atom": 4.59, "band_gap_eV": 1.39, "gap_is_direct": false, "least_direct_gap_eV": 1.53, "density_g_per_cm3": 1.81, "volume_Å3_per_atom": 9.5, "magnetic_order": "ferromagnetic", "kind_of_order_is_decided_in_this_method": false, "net_moment_μB_per_formula_unit": 3.0, "covalent_groups_of_non_metals_per_formula_unit": {"C6H8N2O2": 1, "C9H7NO2": 2, "H2O": 2, "ClO4": 2}, "dimensions_of_bonding": 1, "is_polar": false, "nearest_neighbours_Å": {"H–O": 0.97, "H–C": 1.08, "N–O": 1.3, "N–C": 1.33, "C–O": 1.34, "C–C": 1.37, "O–Cl": 1.44, "Co–O": 2.06}, "neighbours": {"N1 and N2": "1 O at 1.30 to 1.34 Å and 2 C at 1.33 to 1.38 Å", "H1, H2, H3, H5, H6, H7, H9, H11, H12 and H13": "1 C at 1.08 to 1.09 Å", "H4": "1 O at 0.99 Å, facing 1 O at 1.64 Å (O–H···O 148°)", "H8 and H10": "1 O at 0.97 to 0.98 Å, facing 1 O at 1.77 to 1.83 Å (O–H···O 171 to 173°)", "Co": "6 O (2 at 2.06, 2 at 2.07 and 2 at 2.09 Å) [CoO₆ octahedron, angles 81 to 99°]", "C1, C5, C7, C11 and C12": "1 H at 1.08 Å and 2 C at 1.37 to 1.41 Å (C–C–C 120 to 121°)", "C2 and C6": "1 N at 1.36 to 1.38 Å and 2 C at 1.37 to 1.47 Å", "C3 and C9": "1 H at 1.08 Å, 1 N at 1.33 to 1.35 Å and 1 C at 1.37 to 1.39 Å (N–C–C 121 to 122°)", "C4": "1 O at 1.34 Å and 2 C at 1.38 and 1.42 Å", "C8": "3 C (2 at 1.41 and 1 at 1.43 Å)", "C10": "3 H at 1.09 Å and 1 C at 1.47 Å", "O1 and O2": "1 N at 1.30 to 1.34 Å and 1 Co at 2.06 to 2.07 Å (N–O–Co 124 to 128°)", "O3, O6, O7 and O8": "1 Cl at 1.44 to 1.46 Å", "O4": "1 H at 0.99 Å and 1 C at 1.34 Å", "O5": "2 H at 0.97 and 0.98 Å (107° apart) and 1 Co at 2.09 Å", "Cl": "4 O (2 at 1.44 and 2 at 1.46 Å)"}, "lowest_mixture_of_other_formulas": [{"formula": "NH4HCO3", "space_group": "Pccn", "share_of_atoms": 0.274, "formation_energy_eV_per_atom": -0.965, "structure_is_from": "the Materials Project"}, {"formula": "C", "share_of_atoms": 0.267}, {"formula": "H2O", "space_group": "R-3", "share_of_atoms": 0.164, "formation_energy_eV_per_atom": -1.067, "structure_is_from": "the Materials Project"}, {"formula": "NH4Cl", "space_group": "P-43m", "share_of_atoms": 0.164, "formation_energy_eV_per_atom": -0.706, "structure_is_from": "the Materials Project"}, {"formula": "CoCO3", "space_group": "R-3c", "share_of_atoms": 0.069, "formation_energy_eV_per_atom": -1.426, "structure_is_from": "the Materials Project"}, {"formula": "CO2", "space_group": "Pa-3", "share_of_atoms": 0.062, "formation_energy_eV_per_atom": -1.384, "structure_is_from": "the Materials Project"}], "energy_above_that_mixture_meV_per_atom": 508}, "structure": {"cell": {"a": 8.527, "b": 8.547, "c": 10.936, "alpha": 84.38, "beta": 84.36, "gamma": 61.09}, "sites": [["N", "2i", 0.064, 0.3232, 0.9827], ["N", "2i", 0.0914, 0.9729, 0.2645], ["H", "2i", 0.0836, 0.5629, 0.6535], ["H", "2i", 0.1439, 0.6659, 0.897], ["H", "2i", 0.1744, 0.295, 0.4768], ["H", "2i", 0.1848, 0.0194, 0.7392], ["H", "2i", 0.2139, 0.0985, 0.1596], ["H", "2i", 0.2722, 0.2593, 0.7678], ["H", "2i", 0.3444, 0.6219, 0.6062], ["H", "2i", 0.3151, 0.6905, 0.0704], ["H", "2i", 0.3696, 0.3915, 0.8056], ["H", "2i", 0.3647, 0.7981, 0.9635], ["H", "2i", 0.4077, 0.1907, 0.8935], ["H", "2i", 0.4827, 0.7782, 0.478], ["H", "2i", 0.4659, 0.9905, 0.2995], ["Co", "1a", 0, 0, 0], ["C", "2i", 0.0876, 0.6473, 0.5739], ["C", "2i", 0.0852, 0.8664, 0.3667], ["C", "2i", 0.0828, 0.5885, 0.9417], ["C", "2i", 0.0642, 0.1638, 0.603], ["C", "2i", 0.0594, 0.2736, 0.5002], ["C", "2i", 0.1505, 0.4103, 0.9238], ["C", "2i", 0.2316, 0.6783, 0.5481], ["C", "2i", 0.2327, 0.7899, 0.4444], ["C", "2i", 0.2231, 0.0151, 0.2422], ["C", "2i", 0.3095, 0.3086, 0.8424], ["C", "2i", 0.3725, 0.8337, 0.4178], ["C", "2i", 0.3644, 0.9491, 0.3196], ["O", "2i", 0.0411, 0.9625, 0.8137], ["O", "2i", 0.1276, 0.154, 0.9645], ["O", "2i", 0.1717, 0.4728, 0.2165], ["O", "2i", 0.2116, 0.0856, 0.668], ["O", "2i", 0.265, 0.7986, 0.0158], ["O", "2i", 0.4263, 0.3045, 0.3342], ["O", "2i", 0.4328, 0.2335, 0.1291], ["O", "2i", 0.4354, 0.5001, 0.1687], ["Cl", "2i", 0.3649, 0.3781, 0.2137]], "relaxed_in": "r²SCAN+rVV10", "before_relaxation": {"source": "a measured one from the Crystallography Open Database", "space_group": "P-1", "cell": {"a": 8.53, "b": 8.669, "c": 11.182, "alpha": 84.32, "beta": 86.08, "gamma": 63.48}, "sites": [["N", "2i", 0.0584, 0.3301, 0.9833], ["N", "2i", 0.093, 0.9716, 0.2627], ["H", "2i", 0.0391, 0.6024, 0.6319], ["H", "2i", 0.1254, 0.655, 0.8946], ["H", "2i", 0.1911, 0.2641, 0.4964], ["H", "2i", 0.1957, 0.0109, 0.7386], ["H", "2i", 0.238, 0.0699, 0.1771], ["H", "2i", 0.2475, 0.2797, 0.779], ["H", "2i", 0.2883, 0.6368, 0.5971], ["H", "2i", 0.2942, 0.724, 0.0708], ["H", "2i", 0.3256, 0.4077, 0.7992], ["H", "2i", 0.3369, 0.8, 0.9647], ["H", "2i", 0.3785, 0.237, 0.8829], ["H", "2i", 0.4549, 0.7732, 0.4722], ["H", "2i", 0.4646, 0.9557, 0.3121], ["Co", "1a", 0, 0, 0], ["C", "2i", 0.0479, 0.6713, 0.5651], ["C", "2i", 0.0719, 0.8743, 0.3628], ["C", "2i", 0.0747, 0.5909, 0.9382], ["C", "2i", 0.0843, 0.1442, 0.6116], ["C", "2i", 0.0908, 0.2478, 0.5122], ["C", "2i", 0.1372, 0.4195, 0.9207], ["C", "2i", 0.1964, 0.6917, 0.5443], ["C", "2i", 0.2127, 0.7948, 0.4437], ["C", "2i", 0.2316, 0.0009, 0.2446], ["C", "2i", 0.285, 0.328, 0.8383], ["C", "2i", 0.361, 0.8256, 0.4208], ["C", "2i", 0.369, 0.9309, 0.3245], ["O", "2i", 0.0368, 0.9569, 0.8181], ["O", "2i", 0.1177, 0.1644, 0.9666], ["O", "2i", 0.2142, 0.5, 0.1965], ["O", "2i", 0.2287, 0.0584, 0.6787], ["O", "2i", 0.2603, 0.8092, 0.0192], ["O", "2i", 0.4024, 0.3329, 0.3327], ["O", "2i", 0.4261, 0.246, 0.137], ["O", "2i", 0.4894, 0.4538, 0.1748], ["Cl", "2i", 0.3826, 0.3833, 0.2119]]}}, "measured": ["Measured at 298 K: a = 8.530 Å, b = 8.669 Å, c = 11.182 Å, α = 84.32°, β = 86.08° and γ = 63.48° (Gu and Li, Acta Crystallographica E, 2010; COD 2225640). The relaxed volume is 5.8% smaller. In the measured cell, the relaxed fractional coordinates put the farthest atom 0.54 Å from its measured place. One Cl atom's 4 nearest O in the measured crystal lie at a mean of 1.37 Å, and in the relaxed one the same atoms lie at a mean of 1.45 Å. Either the calculation or the measurement may be at fault, since published coordinates are often much less sure than the cell."], "notes_on_the_results": {"notes": ["The crystal's relaxation moved far from the starting structure.", "Its volume ends 6% smaller than in the measured structure from which it began. The calculation leaves out thermal and zero-point expansion.", "The strongest bonds, judged by their lengths, form chains and separate ClO₄ groups, and the shortest contact between those is H–O at 1.77 Å. Between atoms other than H it is O–O at 2.73 Å.", "Started from a learned potential's guess instead, DFT ends with 6 of the 73 atoms over 0.15 Å from the places that are given, by up to 0.16 Å for O. That is 7 meV higher for all 73 atoms together, though on another k-mesh.", "The formation energy is relative to N₂ molecules, H₂ molecules, ferromagnetic fcc Co (lower in r²SCAN+rVV10 than its usual form), graphite, O₂ molecules and Cl₂ molecules.", "The magnetic order is undecided, since the lowest states are too close to rank with confidence. The spins lie 8.5 Å or more apart and hardly couple, so they would be paramagnetic at all but the lowest temperatures.", "The band gap is indirect, from the zone-boundary point k = (0.5, 0, 0) to the zone-boundary point k = (0, 0.5, 0.5). Both edges of the gap belong to the minority spin. The least direct gap within one spin lies at a point near k = (0, 0.25, 0.5). Here k is in the reciprocal axes of the conventional cell."]}, "run_times": {"relaxation_and_ground_state": ["The learned potential PET-OMat, first guess at the structure, which DFT may not use (73 atoms): 52 s on 4 vCPUs (AMD EPYC).", "r²SCAN+rVV10 single point, 2 runs (73 atoms, 18 k-points, spin-polarised): 36 to 37 s each on 16 vCPUs (AMD EPYC).", "r²SCAN+rVV10 relaxation, 3 runs (73 atoms, spin-polarised): from 41 s (18 k-points, 2 steps) to 2.7 min (18 k-points, 16 steps) on 16 vCPUs (AMD EPYC), summing to 4.7 min.", "r²SCAN+rVV10 relaxation, 9 runs (spin-polarised): from 98 s (73 atoms, 80 k-points, 2 steps) to 3.4 min (146 atoms, 40 k-points, 2 steps) on 16 vCPUs (AMD EPYC), summing to 21 min.", "r²SCAN+rVV10 single point, 32 runs: from 13 s (73 atoms, 18 k-points, light settings) to 2.7 min (73 atoms, 80 k-points, spin-polarised) on 16 vCPUs (AMD EPYC), summing to 20 min.", "r²SCAN+rVV10 single point with band energies, 2 runs (73 atoms, 80 k-points, spin-polarised): 2.4 min (bands at 65 k-points) and 2.8 min (bands at 67 k-points) on 16 vCPUs (AMD EPYC).", "Together these used 14 vCPU-hours."]}}